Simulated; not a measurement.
{"material": "amorphous SiO₂/largely crystalline HfO₂ with an oxide layer of 50% Li and 50% Ta", "family": "dipole layers between amorphous silica and largely crystalline hafnia", "design": {"dopant": "Li", "codopant": "Ta", "share": 50}, "added_cations_1e14_per_cm2": {"Li": 3.63, "Ta": 3.63}, "method": "Learned potentials made this structure. NEP89 quenched the two films, and PET-MAD relaxed them, and then, with every mass set to 25 u, melted the middle of the stack at 5000 K, held it at 3200 K for 4.5 ps, cooled it to 1400 K in 9 ps and then to 100 K, and relaxed it. r²SCAN at 500 eV (PAW, Γ point, dipole correction) then relaxed it for up to 12 steps, towards 0.12 eV/Å. Atoms tagged 0 stayed where the potentials put them, and those tagged 2 moved as one body. The undoped stacks' and crystalline oxides' values were calculated beforehand in the DFT code, with the same PAW files. A threshold shift is the vacuum step of a blank, which is the same stack with a layer of HfO₂, less this stack's.", "check_against_measurements": "This method missed its check: for six elements, differences between mean shifts were 0.32 V off, where 0.25 was allowed and predicting no change gives 0.44. That supports a large change's direction, and not its size. The other quantities are unchecked. No measured shift was compared for Li.", "limits": "There is no silicon channel, gate metal or fixed charge, and the layer was put at the interface by hand. The potentials have no explicit long-range electrostatics. PET-MAD's energies favour large dipoles more than r²SCAN's do, so it probably exaggerates differences between layers. The slab's free faces can set its gap. The melt's height is fixed by an assumed volume for each oxide, which the added thickness mostly repeats.", "note": "This is one small glass. Its step scatters from glass to glass by 0.6 to 1.2 V, depending on the layer, so only the mean of many is a prediction. A state's shares are as the DFT code divides it among the atoms, and another division would give other shares.", "zero_of_the_shifts": "The blank only adds HfO₂ to HfO₂, which should shift nothing, yet its vacuum step lies 0.26 ± 0.05 V from that of the stack with no layer, for an unknown cause. So the zero of these shifts is unsure by about that much, and those from the blank were mostly more negative than the measured ones.", "threshold_shift_of_all_cells_V": {"mean": -0.584, "standard_error": 0.069, "cells": 128, "mean_from_the_stack_with_no_layer": -0.319}, "r2SCAN": {"vacuum_step_hafnia_less_silica_eV": -0.718, "slab_gap_eV": 4.036, "highest_filled_state_shares": {"O": 0.96, "Si": 0.0, "Hf": 0.04, "Li": 0.0, "Ta": 0.0}, "lowest_empty_state_shares": {"O": 0.35, "Si": 0.0, "Hf": 0.11, "Li": 0.0, "Ta": 0.54}, "threshold_shift_V": -0.573, "largest_force_left_eV_per_angstrom": 0.113, "dopants": {"Li": {"effective_coordination_number": 3.02, "oxygen_bond_angstrom": 1.97, "share_of_its_oxygens_on_Si": 0.69, "share_of_its_oxygens_on_Hf": 0.46}, "Ta": {"effective_coordination_number": 4.62, "oxygen_bond_angstrom": 1.906, "share_of_its_oxygens_on_Si": 0.42, "share_of_its_oxygens_on_Hf": 0.47}}, "Si_O_Si_bridges": 41, "oxygens_on_one_Si": 14, "O_O_bonds": 0}, "structure_from_the_learned_potentials": {"cell_angstrom": [10.5, 10.5, 29.0], "elements": "O Si O Si O O O Si Si Si Si O O O O O O O Si O O O O O O O O Si Si O O O Si Si Si Si O O O O O Si O Si Si O O Si O O O Si Si Si O O Si O O O O O O O O O O Si Si O O Si O O O Hf Hf O O O O Hf Hf O O Hf O O O Hf Hf O Hf O O O O O O Hf Hf Hf O Hf Hf O O O O O O O O O Hf Hf Hf O O O O Hf Hf O O O Hf O O Hf O Hf Hf O Hf O O O O Hf O O O O O Li O O O Li O O O Ta O Ta Li O Li Ta O Ta O O", "tags": "00011100100010000111001100100010110000110000111000011111110011111011111012211122112222122111112111222211121111111112222122222211112121212212222211111111111111111111", "positions_angstrom": [[5.39, 8.342, 6.08], [2.246, 3.444, 6.164], [2.34, 6.485, 8.148], [3.9, 7.815, 11.292], [8.753, 4.688, 11.067], [3.591, 3.503, 10.458], [1.194, 2.421, 5.446], [0.856, 8.887, 6.662], [8.939, 3.919, 9.622], [4.861, 2.137, 6.778], [2.404, 6.354, 6.519], [0.125, 1.775, 7.771], [8.363, 8.456, 13.077], [1.341, 10.381, 6.225], [5.27, 7.155, 8.395], [6.27, 3.005, 6.79], [5.158, 4.375, 8.638], [1.698, 3.863, 12.203], [2.447, 2.714, 11.308], [3.163, 9.317, 17.971], [3.773, 2.955, 5.871], [7.704, 4.504, 8.674], [7.802, 2.458, 12.19], [4.419, 6.312, 11.608], [3.962, 6.274, 6.15], [1.108, 8.76, 8.26], [2.706, 7.933, 10.231], [6.443, 4.4, 7.643], [5.823, 9.786, 6.693], [7.312, 9.922, 6.104], [7.425, 0.234, 10.614], [1.628, 7.661, 5.924], [7.37, 7.707, 14.162], [7.89, 4.084, 12.395], [0.986, 2.712, 8.751], [5.941, 8.342, 9.251], [6.418, 5.698, 6.651], [5.719, 9.681, 8.322], [3.13, 1.822, 12.458], [9.533, 9.32, 10.89], [4.353, 1.982, 8.329], [0.433, 1.247, 6.268], [5.031, 0.62, 6.22], [8.786, 10.09, 6.657], [0.414, 0.569, 14.643], [5.206, 8.569, 10.659], [3.426, 8.525, 12.677], [1.553, 7.498, 9.161], [9.752, 8.802, 6.394], [9.444, 0.815, 5.805], [1.853, 4.984, 5.828], [5.235, 5.622, 12.849], [9.751, 9.192, 12.562], [5.069, 8.873, 15.86], [1.253, 1.917, 14.507], [4.125, 4.955, 13.799], [7.398, 1.835, 10.743], [5.97, 2.405, 10.311], [0.121, 3.906, 9.398], [8.699, 10.322, 8.273], [7.576, 8.286, 9.546], [6.356, 4.57, 12.283], [8.706, 4.518, 13.709], [0.373, 6.75, 9.929], [1.578, 1.998, 10.096], [2.088, 3.343, 7.762], [10.0, 0.11, 13.333], [8.386, 9.73, 9.778], [4.75, 3.056, 9.476], [8.575, 2.351, 9.741], [5.75, 2.694, 17.732], [5.295, 6.881, 6.793], [9.833, 0.61, 15.905], [7.67, 0.579, 23.55], [7.342, 9.329, 21.736], [4.414, 5.639, 19.341], [4.604, 2.23, 19.428], [8.696, 7.55, 19.605], [10.111, 0.584, 23.499], [4.813, 9.335, 21.54], [3.332, 0.597, 19.814], [2.696, 3.338, 14.034], [0.979, 4.079, 22.025], [2.419, 4.078, 23.552], [4.86, 7.584, 23.498], [8.816, 5.829, 23.125], [8.658, 4.107, 19.637], [7.67, 4.079, 23.554], [2.092, 2.329, 21.738], [9.963, 2.434, 19.397], [7.212, 7.514, 18.184], [8.462, 5.837, 17.695], [7.207, 4.109, 18.188], [3.607, 1.518, 17.471], [2.42, 0.578, 23.551], [0.682, 9.328, 17.999], [1.656, 6.664, 14.773], [10.336, 4.336, 16.292], [7.342, 2.33, 21.738], [3.564, 5.828, 23.126], [3.565, 9.328, 23.125], [6.229, 4.08, 22.027], [5.875, 4.004, 19.897], [9.842, 5.811, 19.424], [9.797, 9.282, 19.437], [2.092, 9.329, 21.737], [3.134, 5.997, 17.718], [3.505, 7.498, 19.747], [4.461, 2.391, 14.702], [5.583, 8.705, 17.43], [3.352, 3.877, 19.093], [5.951, 5.821, 18.054], [8.868, 0.585, 19.148], [7.335, 4.113, 16.093], [1.704, 4.298, 17.608], [0.979, 0.579, 22.026], [8.816, 2.33, 23.127], [10.111, 4.084, 23.496], [10.065, 2.336, 21.541], [6.868, 0.866, 16.241], [7.67, 7.579, 23.551], [0.98, 7.579, 22.023], [8.815, 9.329, 23.126], [2.42, 7.578, 23.55], [10.064, 9.338, 21.54], [10.063, 5.838, 21.54], [4.65, 9.34, 19.42], [0.985, 2.298, 18.0], [0.678, 0.581, 19.947], [2.034, 7.623, 18.363], [2.092, 5.828, 21.737], [1.97, 0.475, 18.352], [6.229, 7.579, 22.026], [4.563, 10.386, 15.5], [6.229, 0.578, 22.025], [6.089, 7.815, 19.841], [7.342, 5.828, 21.739], [10.111, 7.584, 23.496], [0.678, 4.159, 19.814], [3.565, 2.328, 23.127], [4.814, 2.335, 21.543], [4.86, 4.083, 23.498], [4.861, 0.581, 23.498], [4.813, 5.838, 21.542], [8.342, 9.219, 17.664], [0.789, 5.206, 11.021], [8.593, 2.467, 17.746], [0.732, 7.604, 19.947], [1.455, 9.819, 14.973], [4.053, 0.652, 13.564], [0.674, 6.072, 17.943], [0.584, 8.328, 12.852], [2.561, 4.057, 15.88], [2.129, 8.233, 14.111], [6.475, 8.742, 15.024], [5.039, 1.61, 16.243], [3.38, 5.911, 15.567], [5.858, 0.527, 19.773], [9.183, 7.142, 10.371], [8.816, 5.048, 15.589], [6.251, 6.754, 13.478], [8.447, 0.621, 17.164], [3.837, 7.954, 15.355], [8.33, 6.906, 15.2]]}, "structure_after_r2SCAN": {"cell_angstrom": [10.5, 10.5, 29.0], "elements": "O Si O Si O O O Si Si Si Si O O O O O O O Si O O O O O O O O Si Si O O O Si Si Si Si O O O O O Si O Si Si O O Si O O O Si Si Si O O Si O O O O O O O O O O Si Si O O Si O O O Hf Hf O O O O Hf Hf O O Hf O O O Hf Hf O Hf O O O O O O Hf Hf Hf O Hf Hf O O O O O O O O O Hf Hf Hf O O O O Hf Hf O O O Hf O O Hf O Hf Hf O Hf O O O O Hf O O O O O Li O O O Li O O O Ta O Ta Li O Li Ta O Ta O O", "tags": "00011100100010000111001100100010110000110000111000011111110011111011111012211122112222122111112111222211121111111112222122222211112121212212222211111111111111111111", "positions_angstrom": [[5.39, 8.342, 6.08], [2.246, 3.444, 6.164], [2.34, 6.485, 8.148], [3.869, 7.834, 11.243], [8.713, 4.702, 11.015], [3.559, 3.488, 10.422], [1.194, 2.421, 5.446], [0.856, 8.887, 6.662], [8.94, 3.909, 9.599], [4.861, 2.137, 6.778], [2.404, 6.354, 6.519], [0.125, 1.775, 7.771], [8.249, 8.516, 12.909], [1.341, 10.381, 6.225], [5.27, 7.155, 8.395], [6.27, 3.005, 6.79], [5.158, 4.375, 8.638], [1.626, 3.854, 12.091], [2.399, 2.692, 11.237], [2.919, 9.398, 17.706], [3.773, 2.955, 5.871], [7.704, 4.504, 8.674], [7.778, 2.484, 12.164], [4.326, 6.3, 11.477], [3.962, 6.274, 6.15], [1.108, 8.76, 8.26], [2.707, 8.014, 10.166], [6.443, 4.4, 7.643], [5.823, 9.786, 6.693], [7.312, 9.922, 6.104], [7.418, 0.23, 10.61], [1.628, 7.661, 5.924], [7.232, 7.779, 13.975], [7.807, 4.12, 12.312], [0.986, 2.712, 8.751], [5.941, 8.342, 9.251], [6.418, 5.698, 6.651], [5.719, 9.681, 8.322], [3.037, 1.78, 12.37], [9.547, 9.311, 10.784], [4.353, 1.982, 8.329], [0.433, 1.247, 6.268], [5.031, 0.62, 6.22], [8.786, 10.09, 6.657], [0.292, 0.589, 14.486], [5.209, 8.571, 10.659], [3.347, 8.52, 12.614], [1.553, 7.498, 9.161], [9.752, 8.802, 6.394], [9.444, 0.815, 5.805], [1.853, 4.984, 5.828], [5.146, 5.622, 12.721], [9.68, 9.201, 12.445], [4.888, 8.947, 15.629], [1.15, 1.922, 14.378], [4.031, 4.998, 13.687], [7.392, 1.833, 10.726], [5.96, 2.389, 10.294], [0.121, 3.906, 9.398], [8.699, 10.322, 8.273], [7.568, 8.279, 9.523], [6.259, 4.556, 12.162], [8.606, 4.645, 13.588], [0.376, 6.742, 9.919], [1.555, 1.94, 10.051], [2.088, 3.343, 7.762], [9.931, 0.149, 13.142], [8.363, 9.732, 9.75], [4.745, 3.055, 9.471], [8.571, 2.344, 9.723], [5.529, 2.744, 17.496], [5.295, 6.881, 6.793], [9.647, 0.669, 15.677], [7.362, 0.66, 23.279], [7.034, 9.41, 21.465], [4.164, 5.737, 19.075], [4.32, 2.306, 19.169], [8.409, 7.62, 19.374], [9.802, 0.665, 23.228], [4.505, 9.416, 21.269], [3.042, 0.681, 19.563], [2.584, 3.361, 13.917], [0.671, 4.16, 21.754], [2.111, 4.159, 23.28], [4.552, 7.664, 23.227], [8.507, 5.91, 22.854], [8.392, 4.181, 19.382], [7.362, 4.16, 23.283], [1.784, 2.41, 21.466], [9.697, 2.502, 19.129], [6.962, 7.59, 17.95], [8.228, 5.914, 17.467], [6.946, 4.176, 17.95], [3.377, 1.561, 17.223], [2.112, 0.659, 23.28], [0.426, 9.399, 17.743], [1.501, 6.668, 14.652], [10.131, 4.36, 16.141], [7.034, 2.411, 21.467], [3.256, 5.909, 22.855], [3.257, 9.408, 22.854], [5.921, 4.161, 21.755], [5.596, 4.091, 19.628], [9.582, 5.897, 19.169], [9.53, 9.346, 19.172], [1.784, 9.41, 21.466], [2.89, 6.075, 17.474], [3.221, 7.587, 19.489], [4.372, 2.464, 14.483], [5.381, 8.82, 17.196], [3.095, 3.962, 18.852], [5.706, 5.898, 17.779], [8.594, 0.656, 18.891], [7.133, 4.212, 15.858], [1.453, 4.38, 17.405], [0.67, 0.66, 21.755], [8.508, 2.41, 22.856], [9.802, 4.165, 23.224], [9.756, 2.417, 21.27], [6.643, 0.893, 16.011], [7.362, 7.66, 23.28], [0.671, 7.66, 21.752], [8.507, 9.41, 22.855], [2.111, 7.658, 23.278], [9.755, 9.419, 21.268], [9.755, 5.919, 21.269], [4.374, 9.425, 19.16], [0.747, 2.369, 17.767], [0.392, 0.649, 19.674], [1.779, 7.708, 18.097], [1.784, 5.908, 21.466], [1.706, 0.549, 18.09], [5.921, 7.66, 21.754], [4.35, 10.436, 15.234], [5.92, 0.659, 21.754], [5.794, 7.868, 19.576], [7.034, 5.909, 21.468], [9.802, 7.665, 23.225], [0.406, 4.243, 19.537], [3.256, 2.409, 22.856], [4.506, 2.416, 21.272], [4.552, 4.164, 23.227], [4.552, 0.662, 23.226], [4.505, 5.919, 21.27], [8.116, 9.279, 17.424], [0.747, 5.218, 11.016], [8.345, 2.53, 17.491], [0.447, 7.688, 19.675], [1.291, 9.823, 14.861], [4.003, 0.638, 13.379], [0.422, 6.168, 17.696], [0.477, 8.304, 12.743], [2.405, 4.082, 15.726], [1.998, 8.238, 14.014], [6.274, 8.811, 14.768], [4.834, 1.649, 16.03], [3.249, 5.924, 15.431], [5.576, 0.606, 19.5], [9.172, 7.14, 10.319], [8.64, 5.16, 15.468], [6.17, 6.778, 13.283], [8.236, 0.682, 16.913], [3.673, 7.967, 15.23], [8.17, 7.03, 15.061]]}, "run_times": ["melt and quench of 2 cells with the learned potential PET-MAD, 64 runs (164 atoms): 1,994 to 6,087 s each on 4 vCPUs (AMD EPYC, Intel Xeon).", "r²SCAN relaxation, 128 runs (164 atoms): 133 to 857 s each on 16 vCPUs (AMD EPYC, Intel Xeon).", "HSE06 single point, 4 runs (164 atoms): 592 to 781 s each on 16 vCPUs (AMD EPYC, Intel Xeon)."]}